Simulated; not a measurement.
{"formula": "MnAu2Zn", "space_group": "Fm-3m", "property": "relaxed structure and formation energy", "method": {"name": "r²SCAN", "program": "our DFT code", "known_error": "On magnetic metals in our tests, it missed measured formation enthalpies by 0.08 eV per atom and volumes by 2% on average. Its competing phases and elements may have used one too. Put on one zero, their energies agreed within 0.13 meV per atom in nine of ten, but about one magnetic run in fifty ended in another state."}, "notes": ["A learned potential took the relaxation's first steps, and DFT finished it. No distortion of lower symmetry was looked for, except any that an order of spins or orbitals brings, so the crystal may be unstable against one.", "The values with spin–orbit coupling rest on a further run, with no atom moved and the spins started along c. All the others leave it out. In our tests on six compounds, our DFT code and VASP differed by 0.01 eV per atom on average in the coupling's effect on the formation energy.", "The hull is built from a list of measured and predicted phases of these elements, in the same method. Most of those were relaxed by a learned potential and then loosely by DFT, which in a few left the potential's cell as it was.", "In our tests the cohesive energies of 22 transition metals missed by 0.4 eV per atom on average, and a compound carries its elements' errors in proportion.", "The states at the Fermi level are averaged over about 0.1 eV.", "The formation energy is relative to antiferromagnetic δ-Mn (lower in r²SCAN than its usual form), fcc Au and hcp Zn.", "Our list of phases has no other structure of this formula, so none was compared.", "The relaxed crystal is itself among the listed phases, one from the Materials Project.", "r²SCAN can give a metal moments that are too large, or that the real one lacks, and can choose the wrong order."], "values": {"formation_energy_eV_per_atom": -0.279, "energy_above_hull_meV_per_atom": 9, "cohesive_energy_eV_per_atom": 3.17, "band_gap_eV": 0.0, "states_at_fermi_level_per_eV_per_atom": 0.34, "unenhanced_sommerfeld_coefficient_mJ_per_K2_per_mol_of_atoms": 0.8, "density_g_per_cm3": 13.32, "volume_Å3_per_atom": 16.03, "magnetic_order": "ferromagnetic", "kind_of_order_is_decided_in_this_method": true, "net_moment_μB_per_formula_unit": 4.3, "formation_energy_with_spin_orbit_eV_per_atom": -0.291, "band_gap_with_spin_orbit_eV": 0.0, "states_at_fermi_level_with_spin_orbit_per_eV_per_atom": 0.34, "dimensions_of_bonding": 3, "is_polar": false, "nearest_neighbours_Å": {"Au–Zn": 2.75, "Mn–Au": 2.75}, "neighbours": {"Mn": "8 Au at 2.75 Å and 6 Zn at 3.18 Å", "Au": "4 Zn at 2.75 Å, 4 Mn at 2.75 Å and 6 Au at 3.18 Å", "Zn": "8 Au at 2.75 Å and 6 Mn at 3.18 Å"}, "lowest_mixture_of_other_formulas": [{"formula": "MnAu", "space_group": "P4/mmm", "share_of_atoms": 0.5, "formation_energy_eV_per_atom": -0.345, "structure_is_from": "the Materials Project"}, {"formula": "AuZn", "space_group": "P2_13", "share_of_atoms": 0.5, "formation_energy_eV_per_atom": -0.232, "structure_is_by_analogy": true}], "energy_above_that_mixture_meV_per_atom": 9}, "measured": ["Measured on Au2MnZn (B2, Pm-3m): saturation moment per atom 1.15 μB."], "structure": {"cell": {"a": 6.353}, "sites": [["Mn", "4a", 0, 0, 0], ["Au", "8c", 0.25, 0.25, 0.25], ["Zn", "4b", 0.5, 0.5, 0.5]], "relaxed_in": "r²SCAN", "before_relaxation": {"source": "a calculated one from the Alexandria database", "space_group": "Fm-3m", "cell": {"a": 6.398}, "sites": [["Mn", "4a", 0, 0, 0], ["Au", "8c", 0.25, 0.25, 0.25], ["Zn", "4b", 0.5, 0.5, 0.5]]}}, "notes_on_the_results": {"notes": ["The AuZn in the mixture lies 10 meV per atom below a measured form, which is in space group Pm-3m (COD 1510322)."]}, "run_times": {"relaxation_and_ground_state": ["The learned potential PET-OMat, first guess at the structure, which DFT may not use (4 atoms): 7 s on 4 vCPUs (AMD EPYC).", "Our DFT code, r²SCAN single point, 6 runs (spin-polarised): from 4 s (4 atoms, 5×5×5 k-mesh) to 20 s (16 atoms, 128 k-points, light settings) on 4 vCPUs (AMD EPYC), summing to 71 s.", "Our DFT code, r²SCAN single point, 2 runs (spin-polarised): 8 s (8 atoms, 864 k-points) and 28 s (16 atoms, 1,024 k-points) on 16 vCPUs (AMD EPYC).", "Our DFT code, r²SCAN relaxation (4 atoms, 9×9×9 k-mesh, spin-polarised, 5 steps): 9 s on 4 vCPUs (AMD EPYC).", "Our DFT code, r²SCAN relaxation, 3 runs (spin-polarised): from 8 s (4 atoms, 16×16×16 k-mesh, 5 steps) to 9 s (8 atoms, 338 k-points, 6 steps) on 16 vCPUs (AMD EPYC), summing to 26 s.", "Our DFT code, r²SCAN single point with band energies (4 atoms, 16×16×16 k-mesh, bands at 132 k-points, spin-polarised): 16 s on 4 vCPUs (AMD EPYC).", "Our DFT code, r²SCAN single point with density of states (4 atoms, 13×13×13 k-mesh, spin-polarised): 11 s on 4 vCPUs (AMD EPYC).", "Our DFT code, r²SCAN+SOC single point with density of states (4 atoms, 13×13×13 k-mesh): 50 s on 16 vCPUs (AMD EPYC).", "Together these used 37 vCPU-minutes."]}}